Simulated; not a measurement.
{"formula": "ZrP2Se6", "space_group": "P4_2/m", "property": "band gap", "method": {"name": "HSE06, without phonons or spin–orbit coupling, but for the values that name the coupling", "program": "dft", "known_error": "In our tests on 150 semiconductors to which it gave 1 to 4 eV, HSE06 missed the measured gap by 0.3 eV on average, and was up to about 1 eV too narrow in ionic ones."}, "notes": ["HSE06's band edges were sought on its k-mesh, at points where the ground state's bands lie at or near their edges, and where its own levels pointed to a narrower gap. So a place that symmetry doesn't fix is usually taken from those bands, and is only rough.", "Coordinates of k are in the reciprocal axes of the conventional cell."], "values": {"band_gap_eV": 1.74, "gap_type": "indirect", "valence_top_at": "X", "conduction_bottom_at": "M", "least_direct_gap_eV": 1.91, "least_direct_gap_at": "near k = (0.04, 0.25, 0)", "band_gap_with_spin_orbit_eV": 1.71}, "structure": {"cell": {"a": 6.954, "c": 10.042}, "sites": [["Zr", "2e", 0, 0, 0.25], ["P", "4j", 0.0562, 0.3486, 0], ["Se", "4j", 0.193, 0.8441, 0], ["Se", "8k", 0.2181, 0.3113, 0.1832]], "relaxed_in": "r²SCAN+rVV10", "starting_structure": "a guess, made by putting other elements into another crystal's structure, and relaxing or resizing it with learned potentials"}, "ground_state": {"method": "r²SCAN+rVV10", "program": "dft", "energy_above_hull_meV_per_atom": 13, "band_gap_eV": 1.27, "magnetic_order": "none"}, "notes_on_the_results": {"notes": ["The gap with spin–orbit coupling is HSE06's, less the 0.03 eV that the coupling takes from the gap in r²SCAN on this structure.", "The remaining notes are on the crystal's structure and ground state.", "The crystal lies 13 meV per atom above another structure of this formula, one from Alexandria in space group R3."]}, "run_times": {"this_property": ["HSE06 single point with band energies (18 atoms, 32 k-points, bands at 2 k-points): 39 s on 16 vCPUs (AMD EPYC).", "r²SCAN single point, 2 runs (18 atoms): 13 s (36 k-points) and 21 s (96 k-points) on 4 vCPUs (AMD EPYC).", "r²SCAN single point with band energies, 2 runs (18 atoms, 36 k-points): 13 s (bands at 48 k-points) and 14 s (bands at 40 k-points) on 16 vCPUs (AMD EPYC).", "r²SCAN single point with band energies, 2 runs (18 atoms, 36 k-points, bands at 13 k-points): 20 s each on 4 vCPUs (AMD EPYC).", "r²SCAN+SOC single point with band energies (18 atoms, 36 k-points, with a search for the band edges over many further k-points): 21 s on 16 vCPUs (AMD EPYC).", "Together these used 28 vCPU-minutes.", "Of these, the runs added for a study of the band edges with spin–orbit coupling (methods run: r²SCAN, r²SCAN+SOC) used 18 vCPU-minutes.", "A calculation may also rest on runs that weren't added for it."]}}